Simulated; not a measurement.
{"formula": "Au2(Se2O5)(SeO3)2", "space_group": "C2/c", "property": "orbital make-up of the electronic states", "method": {"name": "r²SCAN, with Löwdin's projections of the states", "program": "our DFT code", "known_error": "In our tests on 61 crystals, our DFT code and VASP agreed within 0.05 eV on a centre and 1 point on a share nine times in ten, but another choice of orbitals often changes a share by 10 to 60% of itself, and typically moves a centre by 0.1 eV, or by 0.3 for an early metal's d and 0.7 for a metal's p."}, "notes": ["Our DFT code projects the states on free atoms' orbitals, made orthogonal by Löwdin's method, and our own script averages over energy, so counts and shares are approximate.", "A shell's centre is the mean energy of the middle 80% of its filled states, over all its element's atoms, and its marks are the means around their 10% and 90% points. Its count includes its share of the bonds, so a formally empty shell has one too.", "What a shell has below the lowest energy that is counted, as in the 2s bands of N, O and F, is left out, so its count can be short.", "Energies are from the valence-band top, and states are counted down to −12 eV. A shell may have gaps between its marks, so its centre is a mean and needn't be a level. Weight in a distant band can pull a mark far out, and the centre too.", "The shares of the highest filled and the lowest empty state are means over any states that are degenerate with them. Those within 0.3 eV can differ, since a flatter band nearby can outweigh that state.", "The rest of the states lies in shells that aren't named, such as most elements' outer s, or in no orbital, as between the atoms. Most metals' empty p shells aren't projected on, so their neighbours' counts and shares take in part of that weight.", "These states are calculated without spin–orbit coupling, which would split Au 5d and Se 4p.", "The remaining notes are on the crystal's structure and ground state.", "In our tests on compounds of Rh, Ir, Pd, Pt or Au with oxygen or a halogen, the gap in r²SCAN was typically 30 to 50% narrower than HSE06's, which may itself be too wide."], "structure": {"cell": {"a": 20.503, "b": 4.189, "c": 13.412, "beta": 115.25}, "sites": [["Au", "4a", 0, 0, 0], ["Au", "4c", 0.25, 0.25, 0], ["Se", "8f", 0.0757, 0.2509, 0.2486], ["Se", "8f", 0.1675, 0.2377, 0.5877], ["O", "4e", 0, 0.0173, 0.25], ["O", "8f", 0.0342, 0.3575, 0.1096], ["O", "8f", 0.0966, 0.0102, 0.499], ["O", "8f", 0.1285, 0.0451, 0.7537], ["O", "8f", 0.1772, 0.4122, 0.4777], ["O", "8f", 0.2337, 0.0501, 0.1243]], "relaxed_in": "r²SCAN", "starting_structure": "a measured one from the Crystallography Open Database"}, "values": {"filled_shells": {"Au 5d": {"electrons_per_atom": 8.8, "centre_eV": -3.39, "lower_mark_eV": -6.4, "upper_mark_eV": -0.9}, "Se 4p": {"electrons_per_atom": 2.1, "centre_eV": -4.72, "lower_mark_eV": -7.4, "upper_mark_eV": -1.3}, "O 2p": {"electrons_per_atom": 4.8, "centre_eV": -2.9, "lower_mark_eV": -6.9, "upper_mark_eV": -0.5}}, "shares_within_0.3_eV_of_the_valence_band_top_percent": {"O 2p": 76, "Au 5d": 12, "Se 4p": 6, "the rest": 7}, "shares_within_0.3_eV_of_the_conduction_band_bottom_percent": {"O 2p": 43, "Au 5d": 39, "Se 4p": 7, "the rest": 11}, "shares_of_the_highest_filled_state_percent": {"O 2p": 79, "Au 5d": 7, "Se 4p": 6, "the rest": 7}, "shares_of_the_lowest_empty_state_percent": {"O 2p": 42, "Au 5d": 40, "Se 4p": 6, "the rest": 12}}, "ground_state": {"method": "r²SCAN", "program": "our DFT code", "energy_above_hull_meV_per_atom": 0, "magnetic_order": "none"}, "run_times": {"this_property": ["Our DFT code, r²SCAN single point with density of states (34 atoms, 7×7×7 k-mesh, 14×14×14 k-mesh for the density of states): 7.8 min on 16 vCPUs (AMD EPYC)."]}}